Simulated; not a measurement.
{"material": "amorphous SiO₂/largely crystalline HfO₂ with an oxide layer of 75% Pb and 25% V", "family": "dipole layers between amorphous silica and largely crystalline hafnia", "design": {"dopant": "Pb", "codopant": "V", "share": 25}, "added_cations_1e14_per_cm2": {"Pb": 5.44, "V": 1.81}, "method": "Learned potentials made this structure. NEP89 quenched the two films, and PET-MAD relaxed them, and then, with every mass set to 25 u, melted the middle of the stack at 5000 K, held it at 3200 K for 4.5 ps, cooled it to 1400 K in 9 ps and then to 100 K, and relaxed it. r²SCAN at 500 eV (PAW, Γ point, dipole correction) then relaxed it for up to 12 steps, towards 0.12 eV/Å. Atoms tagged 0 stayed where the potentials put them, and those tagged 2 moved as one body. The undoped stacks' and crystalline oxides' values were calculated beforehand in the DFT code, with the same PAW files. A threshold shift is the vacuum step of a blank, which is the same stack with a layer of HfO₂, less this stack's.", "check_against_measurements": "This method missed its check: for six elements, differences between mean shifts were 0.32 V off, where 0.25 was allowed and predicting no change gives 0.44. That supports a large change's direction, and not its size. The other quantities are unchecked. No measured shift was compared for Pb. No measured shift was compared for V.", "limits": "There is no silicon channel, gate metal or fixed charge, and the layer was put at the interface by hand. The potentials have no explicit long-range electrostatics. PET-MAD's energies favour large dipoles more than r²SCAN's do, so it probably exaggerates differences between layers. The slab's free faces can set its gap. The melt's height is fixed by an assumed volume for each oxide, which the added thickness mostly repeats.", "note": "This is one small glass. Its step scatters from glass to glass by 0.6 to 1.2 V, depending on the layer, so only the mean of many is a prediction. A state's shares are as the DFT code divides it among the atoms, and another division would give other shares.", "zero_of_the_shifts": "The blank only adds HfO₂ to HfO₂, which should shift nothing, yet its vacuum step lies 0.26 ± 0.05 V from that of the stack with no layer, for an unknown cause. So the zero of these shifts is unsure by about that much, and those from the blank were mostly more negative than the measured ones.", "threshold_shift_of_all_cells_V": {"mean": -0.784, "standard_error": 0.07, "cells": 127, "mean_from_the_stack_with_no_layer": -0.523}, "r2SCAN": {"vacuum_step_hafnia_less_silica_eV": 1.981, "slab_gap_eV": 1.222, "highest_filled_state_shares": {"O": 0.78, "Si": 0.0, "Hf": 0.03, "Pb": 0.19, "V": 0.0}, "lowest_empty_state_shares": {"O": 0.58, "Si": 0.42, "Hf": 0.0, "Pb": 0.0, "V": 0.0}, "threshold_shift_V": -3.008, "largest_force_left_eV_per_angstrom": 0.096, "dopants": {"Pb": {"effective_coordination_number": 3.74, "oxygen_bond_angstrom": 2.345, "share_of_its_oxygens_on_Si": 0.17, "share_of_its_oxygens_on_Hf": 0.78}, "V": {"effective_coordination_number": 3.67, "oxygen_bond_angstrom": 1.722, "share_of_its_oxygens_on_Si": 0.22, "share_of_its_oxygens_on_Hf": 0.56}}, "Si_O_Si_bridges": 45, "oxygens_on_one_Si": 5, "O_O_bonds": 0}, "structure_from_the_learned_potentials": {"cell_angstrom": [10.5, 10.5, 30.0], "elements": "O Si O Si O O O O O O Si O Si O O O O Si O Si O O O Si O O Si O O O O Si Si Si O O Si O Si O O O O O O O Si Si Si O Si O Si Si O Si O O O O Si O Si Si O O O O O O Si O O Hf O O O O O O O Hf O O Hf O O Hf Hf Hf Hf O O O O O Hf O O O O O Hf O Hf Hf Hf O Hf O Hf Hf O O O Hf O Hf Hf O O O O Hf O O O O O O Hf O O Hf O O Hf O O Hf Hf O O O Pb V O O O O Pb V O O Pb O Pb Pb O O Pb O O", "tags": "1000110001011011010110111001100111110001110011100010011110000100000001001121121222111222111222112121122121211221121121122122122221122211211222111111111111111111111", "positions_angstrom": [[1.315, 2.866, 10.59], [8.499, 0.38, 6.588], [6.005, 5.307, 8.18], [9.253, 5.872, 7.123], [7.109, 2.289, 12.195], [6.979, 3.737, 10.063], [2.183, 1.842, 8.368], [8.112, 10.235, 8.031], [0.698, 2.908, 6.448], [6.896, 8.674, 9.214], [9.8, 2.844, 7.295], [9.831, 6.949, 12.849], [0.986, 1.764, 9.487], [5.594, 0.103, 7.561], [2.927, 4.277, 12.115], [8.814, 0.538, 11.302], [1.512, 9.627, 8.037], [5.388, 9.315, 13.206], [10.091, 1.973, 8.632], [8.441, 8.24, 9.066], [4.384, 4.16, 9.911], [7.318, 10.379, 5.576], [6.533, 0.786, 10.03], [4.225, 4.858, 11.381], [6.582, 10.115, 12.375], [7.854, 5.862, 6.29], [1.434, 7.113, 6.274], [0.093, 9.396, 12.348], [2.775, 8.364, 9.999], [1.994, 0.681, 6.008], [9.397, 4.352, 7.661], [0.538, 8.028, 13.136], [10.068, 10.067, 11.022], [1.432, 3.616, 12.025], [6.032, 7.993, 13.918], [4.236, 8.902, 12.119], [5.011, 2.874, 6.373], [5.503, 6.865, 6.073], [4.252, 7.87, 6.08], [4.837, 10.304, 14.326], [1.928, 7.551, 12.382], [0.744, 0.37, 10.278], [9.069, 6.907, 8.386], [4.816, 9.271, 5.365], [9.532, 8.848, 10.015], [4.073, 6.451, 11.238], [7.008, 3.856, 11.702], [2.5, 8.381, 8.429], [2.096, 2.129, 6.764], [8.59, 2.023, 6.565], [3.233, 7.817, 11.473], [5.71, 4.23, 5.792], [5.738, 3.947, 9.056], [9.584, 5.336, 12.899], [8.194, 4.833, 12.156], [7.239, 0.808, 11.545], [0.289, 4.743, 11.981], [1.685, 7.072, 7.893], [0.053, 6.23, 6.155], [9.991, 10.393, 6.282], [1.025, 9.971, 6.507], [5.582, 4.468, 12.198], [6.66, 10.376, 8.743], [6.28, 5.552, 6.579], [3.852, 8.416, 7.547], [5.303, 1.534, 5.491], [3.381, 3.003, 6.339], [5.571, 2.79, 7.917], [1.128, 8.597, 5.679], [1.343, 2.722, 13.351], [5.718, 0.02, 5.938], [2.946, 6.941, 5.588], [10.189, 2.13, 18.972], [7.891, 8.962, 19.19], [6.347, 9.161, 22.816], [9.259, 9.918, 15.129], [0.803, 7.312, 19.279], [6.344, 3.914, 22.817], [0.784, 8.356, 14.67], [8.097, 3.588, 24.628], [8.097, 8.84, 24.629], [4.595, 5.029, 23.11], [4.577, 5.567, 21.032], [1.156, 0.185, 20.874], [9.651, 0.999, 20.473], [9.846, 9.162, 22.812], [1.103, 1.146, 24.575], [8.095, 10.277, 23.102], [0.923, 3.13, 17.785], [3.04, 1.32, 20.422], [1.743, 6.356, 17.444], [9.849, 1.188, 22.621], [4.597, 1.146, 24.575], [2.843, 3.916, 22.818], [2.754, 8.24, 17.468], [8.424, 7.37, 20.191], [4.597, 10.276, 23.103], [7.365, 6.09, 15.74], [1.094, 3.586, 24.635], [4.445, 0.019, 17.047], [2.329, 2.789, 19.227], [6.346, 6.439, 22.626], [2.845, 7.692, 24.207], [8.164, 5.03, 20.999], [2.845, 2.439, 24.202], [9.155, 5.421, 16.387], [9.846, 2.442, 24.203], [5.978, 7.893, 19.442], [1.3, 9.274, 19.134], [1.091, 8.839, 24.629], [1.096, 5.027, 23.11], [9.808, 5.869, 20.019], [9.797, 9.826, 19.353], [2.848, 1.192, 22.615], [7.964, 10.256, 20.975], [2.781, 6.391, 20.521], [4.592, 3.586, 24.631], [6.491, 6.139, 20.388], [4.438, 9.069, 18.529], [9.849, 3.911, 22.816], [8.089, 1.149, 24.573], [1.086, 5.316, 21.013], [1.102, 6.399, 24.579], [1.095, 10.278, 23.102], [6.383, 10.388, 18.825], [2.85, 6.442, 22.623], [2.844, 9.167, 22.82], [9.845, 6.438, 22.625], [8.098, 6.398, 24.581], [8.599, 5.377, 18.35], [6.268, 1.072, 20.5], [6.344, 1.189, 22.617], [4.597, 8.836, 24.629], [6.347, 7.69, 24.207], [4.813, 2.356, 20.027], [1.496, 1.98, 16.122], [9.846, 7.694, 24.204], [3.078, 8.292, 20.037], [4.58, 10.469, 20.998], [6.344, 2.441, 24.2], [8.098, 5.028, 23.108], [4.596, 6.396, 24.585], [2.875, 0.046, 18.911], [7.946, 2.212, 20.337], [6.372, 10.476, 16.104], [5.92, 7.052, 15.492], [0.571, 9.685, 17.146], [8.556, 8.65, 17.293], [1.992, 4.662, 16.38], [3.211, 5.714, 18.688], [10.053, 2.112, 14.8], [9.94, 8.856, 16.172], [10.42, 6.926, 16.487], [9.586, 4.776, 14.389], [7.713, 3.288, 18.364], [4.634, 6.08, 15.479], [4.332, 3.791, 18.218], [2.686, 10.078, 15.721], [9.63, 3.452, 16.616], [5.664, 8.229, 16.739], [3.001, 3.272, 14.98], [6.108, 4.81, 19.012], [0.507, 5.003, 18.415]]}, "structure_after_r2SCAN": {"cell_angstrom": [10.5, 10.5, 30.0], "elements": "O Si O Si O O O O O O Si O Si O O O O Si O Si O O O Si O O Si O O O O Si Si Si O O Si O Si O O O O O O O Si Si Si O Si O Si Si O Si O O O O Si O Si Si O O O O O O Si O O Hf O O O O O O O Hf O O Hf O O Hf Hf Hf Hf O O O O O Hf O O O O O Hf O Hf Hf Hf O Hf O Hf Hf O O O Hf O Hf Hf O O O O Hf O O O O O O Hf O O Hf O O Hf O O Hf Hf O O O Pb V O O O O Pb V O O Pb O Pb Pb O O Pb O O", "tags": "1000110001011011010110111001100111110001110011100010011110000100000001001121121222111222111222112121122121211221121121122122122221122211211222111111111111111111111", "positions_angstrom": [[1.332, 2.881, 10.552], [8.499, 0.38, 6.588], [6.005, 5.307, 8.18], [9.253, 5.872, 7.123], [7.102, 2.269, 12.175], [6.984, 3.706, 10.033], [2.183, 1.842, 8.368], [8.112, 10.235, 8.031], [0.698, 2.908, 6.448], [6.899, 8.676, 9.211], [9.8, 2.844, 7.295], [9.794, 6.927, 12.673], [0.987, 1.761, 9.494], [5.594, 0.103, 7.561], [2.926, 4.242, 12.101], [8.806, 0.534, 11.26], [1.512, 9.627, 8.037], [5.377, 9.283, 13.188], [10.091, 1.973, 8.632], [8.439, 8.219, 9.103], [4.375, 4.162, 9.883], [7.318, 10.379, 5.576], [6.52, 0.784, 10.019], [4.208, 4.842, 11.371], [6.582, 10.072, 12.336], [7.854, 5.862, 6.29], [1.434, 7.113, 6.274], [0.094, 9.386, 12.34], [2.775, 8.358, 9.984], [1.994, 0.681, 6.008], [9.397, 4.352, 7.661], [0.497, 7.971, 13.082], [10.069, 10.066, 11.027], [1.433, 3.58, 12.023], [6.0, 7.933, 13.846], [4.243, 8.891, 12.061], [5.011, 2.874, 6.373], [5.503, 6.865, 6.073], [4.252, 7.87, 6.08], [4.807, 10.278, 14.276], [1.909, 7.533, 12.342], [0.742, 0.367, 10.271], [9.069, 6.907, 8.386], [4.816, 9.271, 5.365], [9.544, 8.85, 10.0], [4.049, 6.429, 11.206], [7.011, 3.83, 11.678], [2.5, 8.381, 8.429], [2.096, 2.129, 6.764], [8.59, 2.023, 6.565], [3.228, 7.802, 11.467], [5.71, 4.23, 5.792], [5.738, 3.947, 9.056], [9.58, 5.314, 12.84], [8.2, 4.812, 12.074], [7.23, 0.782, 11.546], [0.298, 4.71, 11.947], [1.685, 7.072, 7.893], [0.053, 6.23, 6.155], [9.991, 10.393, 6.282], [1.025, 9.971, 6.507], [5.584, 4.45, 12.143], [6.66, 10.376, 8.743], [6.28, 5.552, 6.579], [3.852, 8.416, 7.547], [5.303, 1.534, 5.491], [3.381, 3.003, 6.339], [5.571, 2.79, 7.917], [1.128, 8.597, 5.679], [1.327, 2.624, 13.284], [5.718, 0.02, 5.938], [2.946, 6.941, 5.588], [10.05, 1.874, 18.841], [7.767, 8.708, 19.113], [6.205, 8.869, 22.691], [9.21, 9.823, 15.056], [0.701, 7.053, 19.222], [6.203, 3.622, 22.692], [0.686, 8.187, 14.629], [7.956, 3.296, 24.503], [7.955, 8.548, 24.504], [4.453, 4.736, 22.986], [4.433, 5.286, 20.898], [1.019, -0.069, 20.761], [9.515, 0.742, 20.355], [9.704, 8.87, 22.688], [0.962, 0.854, 24.451], [7.954, 9.985, 22.978], [0.785, 2.905, 17.716], [2.895, 1.072, 20.325], [1.621, 6.169, 17.344], [9.707, 0.896, 22.496], [4.456, 0.854, 24.45], [2.701, 3.623, 22.693], [2.631, 8.03, 17.393], [8.294, 7.11, 20.086], [4.455, 9.984, 22.978], [7.303, 5.956, 15.649], [0.952, 3.294, 24.511], [4.344, -0.199, 17.015], [2.18, 2.563, 19.152], [6.204, 6.146, 22.501], [2.704, 7.4, 24.082], [8.02, 4.755, 20.871], [2.704, 2.147, 24.078], [9.072, 5.241, 16.336], [9.704, 2.15, 24.079], [5.851, 7.638, 19.35], [1.176, 9.023, 19.057], [0.95, 8.547, 24.505], [0.954, 4.735, 22.985], [9.676, 5.611, 19.939], [9.665, 9.561, 19.266], [2.707, 0.9, 22.49], [7.822, 9.997, 20.853], [2.634, 6.131, 20.415], [4.45, 3.294, 24.506], [6.352, 5.872, 20.282], [4.32, 8.854, 18.523], [9.707, 3.619, 22.692], [7.947, 0.857, 24.448], [0.953, 5.014, 20.885], [0.96, 6.107, 24.454], [0.953, 9.986, 22.977], [6.261, 10.129, 18.721], [2.709, 6.15, 22.498], [2.703, 8.874, 22.696], [9.704, 6.146, 22.501], [7.956, 6.106, 24.456], [8.446, 5.129, 18.256], [6.135, 0.827, 20.396], [6.202, 0.897, 22.492], [4.455, 8.544, 24.504], [6.205, 7.398, 24.083], [4.676, 2.096, 19.9], [1.426, 1.79, 16.05], [9.704, 7.402, 24.08], [2.958, 8.038, 19.955], [4.445, 10.19, 20.84], [6.202, 2.149, 24.076], [7.956, 4.736, 22.983], [4.454, 6.103, 24.46], [2.718, -0.184, 18.81], [7.81, 1.955, 20.196], [6.309, 10.31, 16.149], [5.851, 6.896, 15.37], [0.464, 9.513, 17.086], [8.399, 8.526, 17.17], [1.837, 4.523, 16.214], [3.064, 5.464, 18.568], [10.026, 1.898, 14.724], [9.819, 8.715, 16.108], [10.276, 6.795, 16.458], [9.56, 4.775, 14.32], [7.557, 3.049, 18.234], [4.588, 5.899, 15.246], [4.186, 3.547, 18.135], [2.601, 9.908, 15.705], [9.525, 3.236, 16.472], [5.532, 8.007, 16.64], [2.972, 3.14, 14.97], [5.961, 4.557, 18.883], [0.353, 4.784, 18.267]]}, "run_times": ["melt and quench of 2 cells with the learned potential PET-MAD, 64 runs (163 atoms): 3,244 to 5,828 s each on 4 vCPUs (AMD EPYC, Intel Xeon).", "r²SCAN relaxation, 127 runs (163 atoms): 108 to 819 s each on 16 vCPUs (AMD EPYC, Intel Xeon).", "HSE06 single point, 4 runs (163 atoms): 756 to 891 s each on 16 vCPUs (AMD EPYC)."]}